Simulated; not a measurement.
{"formula": "IrWTe4", "space_group": "Cm", "property": "electric field gradients and quadrupole couplings", "method": {"name": "r²SCAN+rVV10", "program": "dft", "known_error": "These runs use the DFT code's usual PAW data, as the ground state did."}, "notes": ["The gradients are for atoms at rest. Vzz is the tensor's principal value of largest size. A coupling is the size of eQVzz/h, for the isotope's tabulated quadrupole moment Q (Stone, IAEA, INDC(NDS)-0833, 2021). A site's number counts its element's sites in the structure's order.", "Spin–orbit coupling is left out, which can move the gradients at and beside Ir, W and Te. In our tests it moved some heavy elements' by next to nothing, and Bi's in Bi₂Se₃ by over half.", "We haven't compared a gradient at W with measurement, so the known error doesn't cover it.", "The gradients are those of the magnetic state, whose order, uneven filling of the orbitals or slight distortion can give a site a gradient or an asymmetry that the structure's symmetry forbids. Where it makes a site's atoms differ, the largest is given. An NQR line leaves out the hyperfine field of that order, which would split it.", "The remaining notes are on the crystal's structure and ground state.", "The ground state's two gaps alone don't show whether spin–orbit coupling has inverted the bands.", "Without a U, the gap in r²SCAN+rVV10 of a compound with moments on an open d shell can be several times too narrow.", "With spin–orbit coupling a gap in r²SCAN+rVV10 is usually too narrow, unless the bands are inverted, so it needn't be nearer the real one than the gap without.", "The magnetic orders were compared without spin–orbit coupling, which is strong on W, and can change which is lowest.", "r²SCAN+rVV10 can choose the wrong magnetic order, or give one to a crystal that really has none."], "caution": "Some of these results are doubtful; see the notes after them.", "values": {"sites": {"Ir": {"Vzz_1e21_V_per_m2": 11.7, "asymmetry": 0.06, "Vzz_axis": "at 23° to its shortest bond (to Te)", "isotope": "191Ir", "quadrupole_coupling_size_MHz": 230, "highest_NQR_line_MHz": 115}, "W": {"Vzz_1e21_V_per_m2": 9.32, "asymmetry": 0.97}, "Te1": {"Vzz_1e21_V_per_m2": 30.6, "asymmetry": 0.61}, "Te2": {"Vzz_1e21_V_per_m2": -28.1, "asymmetry": 0.51}, "Te3": {"Vzz_1e21_V_per_m2": -31.5, "asymmetry": 0.14}, "Te4": {"Vzz_1e21_V_per_m2": 29.4, "asymmetry": 0.61}}}, "structure": {"cell": {"a": 13.766, "b": 3.792, "c": 6.224, "beta": 102.04}, "sites": [["Ir", "2a", 0, 0, 0], ["W", "2a", 0.4932, 0, 0.6096], ["Te", "2a", 0.1003, 0, 0.4264], ["Te", "2a", 0.3988, 0, 0.1587], ["Te", "2a", 0.6356, 0, 0.9555], ["Te", "2a", 0.855, 0, 0.6436]], "relaxed_in": "r²SCAN+rVV10", "starting_structure": "a calculated one from the Alexandria database"}, "ground_state": {"method": "r²SCAN+rVV10", "program": "dft", "energy_above_hull_meV_per_atom": 90, "magnetic_order": "antiferromagnetic"}, "notes_on_the_results": {"notes": ["By Löwdin's projections in the DFT code, Ir's d orbitals hold 8.05 electrons, and dxy + dx²−y² − (dxz + dyz)/2 − dz² is +0.12, with z along the axis of Vzz. These counts move charge from anions to cations, so they compare only between sites with like neighbours, and to about 0.03 electron. A positive imbalance makes Vzz more positive, but uneven p orbitals, which aren't counted, often outweigh it.", "The gradient at Ir is less sure than the known error says.", "Where the asymmetry is near 1, Vzz's sign and axis say little.", "The remaining notes are on the crystal's structure and ground state.", "Against the structure on which the magnetic orders were first compared, the lowest one's relaxation strains the crystal by up to 1.7%."]}, "run_times": {"this_property": ["r²SCAN+rVV10 single point with electric field gradients (12 atoms, 320 k-points, spin-polarised): 1.9 min on 16 vCPUs (Intel Xeon).", "r²SCAN+rVV10 single point (12 atoms, 320 k-points, spin-polarised): 5.4 min on 16 vCPUs (Intel Xeon).", "Together these used 1.9 vCPU-hours."]}}